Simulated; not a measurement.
{"series": "Ru on Mg's site in different crystals", "what_changes": "the host, in order of its band gap", "about": "These values are gathered from the members' own records, and the series may have further members that aren't given here. A pair of members is compared in the methods that have both. The methods disagree on it if two put it in opposite orders, each by more than any stated margin, and it's otherwise too close to tell if one is within that margin. Signs are counted likewise. A percentage is null where the mean size is within the margin. Agreement between methods doesn't show that they're right.", "quantities": [{"quantity": "the donor level, at which it stops being positive, in eV below the conduction-band bottom", "methods_and_checks": ["Each member is one guest atom in a supercell at one k-point, corrected for the cell's size, and usually by a larger cell in r²SCAN, which in narrow gaps has four. With VASP its structures were searched for in PBEsol and relaxed in r²SCAN, with rVV10 where that is named. The hybrids HSE06 and DD-RSH-CAM, in our DFT code, start mainly from those and from each other's, and r²SCAN's levels are set against HSE06's band edges, so the three aren't independent. Spin–orbit coupling is left out. Where an element has several sites, members may be on different ones. A value that isn't settled is left out, and the members' own records have further doubts. On 104 measured levels r²SCAN was 14% of the gap off on average, which passed our mark. It missed on 3d metals on a site and in Ge. On 105 measured levels HSE06 was 13% of the gap off on average, which passed our mark. It missed on 3d metals on a site, on interstitials and in Ge. On 98 measured levels DD-RSH-CAM was 16% of the gap off on average, which passed our mark. It missed on 3d metals on a site, on interstitials, in Ge, on single acceptors, on interstitial hydrogen and on 3d metals. The tests of the method as it's run here weren't blind: the calculation, and our rules for which values count, were refined after results on those cases had been seen, though nothing was fitted to them. In earlier blind tests against measurement, all three passed our mark on hydrogen and missed it on single donors, and r²SCAN passed it on 3d metals and missed it on single acceptors. A level in the gap is never negative, so the tally of signs says nothing here."], "members": [{"member": "MgZn7Se8 (F-43m)", "r²SCAN": 1.28, "HSE06": 1.55, "DD-RSH-CAM": 2.42}, {"member": "MgZn3Se4 (P-43m)", "r²SCAN": 1.44, "HSE06": 1.66, "DD-RSH-CAM": 2.56}, {"member": "Mg3CdTe4 (P-43m)", "r²SCAN+rVV10": 1.77, "HSE06": 2.06, "DD-RSH-CAM": 2.72}, {"member": "MgZnSe2 (P-4m2)", "r²SCAN+rVV10": 1.73, "HSE06": 1.92, "DD-RSH-CAM": 2.69}, {"member": "MgZnO2 (Pmc2_1)", "r²SCAN": 0.92, "HSE06": 1.13, "DD-RSH-CAM": 1.7}, {"member": "MgAl2O4 (Fd-3m)", "r²SCAN": 3.57, "HSE06": 3.91, "DD-RSH-CAM": 4.61}], "agreement": {"margin": 0.05, "all methods": {"on_each_member's_sign": {"agree": 6, "disagree": 0}, "on_each_pair's_order": {"agree": 14, "disagree": 0, "too_close_to_tell": 1}}, "DD-RSH-CAM against HSE06": {"on_each_member's_sign": {"agree": 6, "disagree": 0}, "on_each_pair's_order": {"agree": 14, "disagree": 0, "too_close_to_tell": 1}, "mean_difference": 0.745, "mean_absolute_difference_as_percent_of_the_mean_size": 36.5, "mean_absolute_difference_in_changes_between_members_as_percent_of_their_mean_size": 15.0}, "r²SCAN against HSE06": {"on_each_member's_sign": {"agree": 4, "disagree": 0}, "on_each_pair's_order": {"agree": 6, "disagree": 0}, "mean_difference": -0.26, "mean_absolute_difference_as_percent_of_the_mean_size": 12.6, "mean_absolute_difference_in_changes_between_members_as_percent_of_their_mean_size": 5.2}, "r²SCAN+rVV10 against HSE06": {"on_each_member's_sign": {"agree": 2, "disagree": 0}, "on_each_pair's_order": {"agree": 0, "disagree": 0, "too_close_to_tell": 1}, "mean_difference": -0.24, "mean_absolute_difference_as_percent_of_the_mean_size": 12.1, "mean_absolute_difference_in_changes_between_members_as_percent_of_their_mean_size": 71.4}}}, {"quantity": "the acceptor level, at which it turns negative, in eV above the valence-band top", "methods_and_checks": ["Each member is one guest atom in a supercell at one k-point, corrected for the cell's size, and usually by a larger cell in r²SCAN, which in narrow gaps has four. With VASP its structures were searched for in PBEsol and relaxed in r²SCAN, with rVV10 where that is named. The hybrids HSE06 and DD-RSH-CAM, in our DFT code, start mainly from those and from each other's, and r²SCAN's levels are set against HSE06's band edges, so the three aren't independent. Spin–orbit coupling is left out. Where an element has several sites, members may be on different ones. A value that isn't settled is left out, and the members' own records have further doubts. On 104 measured levels r²SCAN was 14% of the gap off on average, which passed our mark. It missed on 3d metals on a site and in Ge. On 105 measured levels HSE06 was 13% of the gap off on average, which passed our mark. It missed on 3d metals on a site, on interstitials and in Ge. On 98 measured levels DD-RSH-CAM was 16% of the gap off on average, which passed our mark. It missed on 3d metals on a site, on interstitials, in Ge, on single acceptors, on interstitial hydrogen and on 3d metals. The tests of the method as it's run here weren't blind: the calculation, and our rules for which values count, were refined after results on those cases had been seen, though nothing was fitted to them. In earlier blind tests against measurement, all three passed our mark on hydrogen and missed it on single donors, and r²SCAN passed it on 3d metals and missed it on single acceptors. A level in the gap is never negative, so the tally of signs says nothing here."], "members": [{"member": "MgZn7Se8 (F-43m)", "r²SCAN": 1.92, "HSE06": 1.95, "DD-RSH-CAM": 2.41}, {"member": "MgZn3Se4 (P-43m)", "r²SCAN": 2.0, "HSE06": 1.98, "DD-RSH-CAM": 2.48}, {"member": "Mg3CdTe4 (P-43m)", "r²SCAN+rVV10": 1.8, "HSE06": 1.72, "DD-RSH-CAM": 2.09}, {"member": "MgZnSe2 (P-4m2)", "r²SCAN+rVV10": 2.3, "HSE06": 2.27, "DD-RSH-CAM": 2.81}, {"member": "MgZnO2 (Pmc2_1)", "note": "None was found in each method."}, {"member": "MgAl2O4 (Fd-3m)", "r²SCAN": 5.51, "HSE06": 5.4, "DD-RSH-CAM": 6.95}], "agreement": {"margin": 0.05, "all methods": {"on_each_member's_sign": {"agree": 5, "disagree": 0}, "on_each_pair's_order": {"agree": 9, "disagree": 0, "too_close_to_tell": 1}}, "DD-RSH-CAM against HSE06": {"on_each_member's_sign": {"agree": 5, "disagree": 0}, "on_each_pair's_order": {"agree": 9, "disagree": 0, "too_close_to_tell": 1}, "mean_difference": 0.684, "mean_absolute_difference_as_percent_of_the_mean_size": 25.7, "mean_absolute_difference_in_changes_between_members_as_percent_of_their_mean_size": 31.8}, "r²SCAN against HSE06": {"on_each_member's_sign": {"agree": 3, "disagree": 0}, "on_each_pair's_order": {"agree": 2, "disagree": 0, "too_close_to_tell": 1}, "mean_difference": 0.0333, "mean_absolute_difference_as_percent_of_the_mean_size": 1.7, "mean_absolute_difference_in_changes_between_members_as_percent_of_their_mean_size": 4.1}, "r²SCAN+rVV10 against HSE06": {"on_each_member's_sign": {"agree": 2, "disagree": 0}, "on_each_pair's_order": {"agree": 1, "disagree": 0}, "mean_difference": 0.055, "mean_absolute_difference_as_percent_of_the_mean_size": 2.8, "mean_absolute_difference_in_changes_between_members_as_percent_of_their_mean_size": 9.1}}}, {"quantity": "formation energy from the elements at 0 K, with the Fermi level in mid-gap, in eV", "methods_and_checks": ["The guest comes from its element at 0 K, and any atom that it replaces returns to its own, so no compound limits their chemical potentials. The Fermi level is in the middle of HSE06's gap, and each method has its own lowest charge there. The elements have r²SCAN's structures and magnetic orders in each method, but for weak moments and moves worth under 0.05 eV, and any change that r²SCAN found in a larger supercell is added in each. Unless it's noted otherwise, the r²SCAN and rev-vdW-DF2 values are VASP's, shifted by our DFT code's difference from it on single points in r²SCAN. The HSE06 value comes from the same code and supercells as its levels, with no dispersion forces. The rev-vdW-DF2 value comes from single points in VASP on r²SCAN's structures and spins, at each charge within 0.5 eV of the lowest in r²SCAN. HSE06's and rev-vdW-DF2's formation energies haven't been checked against measurements."], "members": [{"member": "MgZn7Se8 (F-43m)", "note": "The charge in mid-gap is 0 in r²SCAN, 0 in HSE06, +1 in rev-vdW-DF2. HSE06's value rests on elemental Ru, and a hybrid is poorly suited to a metal with partly filled d bands.", "r²SCAN": 4.47, "HSE06": 3.81, "rev-vdW-DF2": 4.51}, {"member": "MgZn3Se4 (P-43m)", "note": "The charge in mid-gap is 0 in r²SCAN, 0 in HSE06, +1 in rev-vdW-DF2. HSE06's value rests on elemental Ru, and a hybrid is poorly suited to a metal with partly filled d bands.", "r²SCAN": 4.47, "HSE06": 3.8, "rev-vdW-DF2": 4.59}, {"member": "Mg3CdTe4 (P-43m)", "note": "The charge in mid-gap is 0 in r²SCAN+rVV10, 0 in HSE06, +1 in rev-vdW-DF2. HSE06's value rests on elemental Ru, and a hybrid is poorly suited to a metal with partly filled d bands.", "r²SCAN+rVV10": 4.21, "HSE06": 3.44, "rev-vdW-DF2": 4.53}, {"member": "MgZnSe2 (P-4m2)", "note": "The charge in mid-gap is 0 in r²SCAN+rVV10, 0 in HSE06, +1 in rev-vdW-DF2. HSE06's value rests on elemental Ru, and a hybrid is poorly suited to a metal with partly filled d bands.", "r²SCAN+rVV10": 4.55, "HSE06": 3.76, "rev-vdW-DF2": 4.69}, {"member": "MgZnO2 (Pmc2_1)", "note": "The charge in mid-gap is +1 in r²SCAN, +1 in HSE06, +2 in rev-vdW-DF2. HSE06's value rests on elemental Ru, and a hybrid is poorly suited to a metal with partly filled d bands.", "r²SCAN": 5.87, "HSE06": 5.43, "rev-vdW-DF2": 6.17}, {"member": "MgAl2O4 (Fd-3m)", "note": "The charge in mid-gap is +1 in r²SCAN, 0 in HSE06, 0 in rev-vdW-DF2. HSE06's value rests on elemental Ru, and a hybrid is poorly suited to a metal with partly filled d bands.", "r²SCAN": 7.6, "HSE06": 6.84, "rev-vdW-DF2": 8.34}], "agreement": {"margin": 0.1, "all methods": {"on_each_member's_sign": {"agree": 6, "disagree": 0}, "on_each_pair's_order": {"agree": 10, "disagree": 0, "too_close_to_tell": 5}}, "rev-vdW-DF2 against HSE06": {"on_each_member's_sign": {"agree": 6, "disagree": 0}, "on_each_pair's_order": {"agree": 10, "disagree": 0, "too_close_to_tell": 5}, "mean_difference": 0.958, "mean_absolute_difference_as_percent_of_the_mean_size": 21.2, "mean_absolute_difference_in_changes_between_members_as_percent_of_their_mean_size": 23.6}, "r²SCAN against HSE06": {"on_each_member's_sign": {"agree": 4, "disagree": 0}, "on_each_pair's_order": {"agree": 5, "disagree": 0, "too_close_to_tell": 1}, "mean_difference": 0.632, "mean_absolute_difference_as_percent_of_the_mean_size": 12.7, "mean_absolute_difference_in_changes_between_members_as_percent_of_their_mean_size": 9.0}, "r²SCAN+rVV10 against HSE06": {"on_each_member's_sign": {"agree": 2, "disagree": 0}, "on_each_pair's_order": {"agree": 1, "disagree": 0}, "mean_difference": 0.78, "mean_absolute_difference_as_percent_of_the_mean_size": 21.7, "mean_absolute_difference_in_changes_between_members_as_percent_of_their_mean_size": 6.3}}}]}